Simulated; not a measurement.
{"formula": "CoPd3Au", "space_group": "Cm", "property": "relaxed structure and formation energy", "method": {"name": "r²SCAN", "program": "dft", "known_error": "On magnetic metals in our tests, it missed measured formation enthalpies by 0.08 eV per atom and volumes by 2% on average. Its competing phases and elements may have used any of our builds. Put on one zero, their energies agreed within 0.13 meV per atom in nine of ten, but about one magnetic run in fifty ended in another state."}, "notes": ["A learned potential took the relaxation's first steps, and DFT finished it. No distortion of lower symmetry was looked for, except any that an order of spins or orbitals brings, so the crystal may be unstable against one.", "The values with spin–orbit coupling rest on a further run, with no atom moved and the spins started along c. All the others leave it out.", "The hull is built from a list of measured and predicted phases of these elements, in the same method. Most of those were relaxed by a learned potential and then loosely by DFT, which in a few left the potential's cell as it was.", "In our tests the cohesive energies of 22 transition metals missed by 0.4 eV per atom on average, and a compound carries its elements' errors in proportion.", "The states at the Fermi level are averaged over about 0.1 eV.", "A label such as Co1 counts that element's sites, in the structure's order.", "The formation energy is relative to ferromagnetic fcc Co (lower in r²SCAN than its usual form), fcc Pd (ferromagnetic in r²SCAN, unlike the real metal; the moments lower that metal by about 10 meV per Pd atom) and fcc Au.", "Our list of phases has no other structure of this formula, so none was compared.", "r²SCAN puts the magnetic metals Cr, Fe and Co too low in energy beside many of their compounds, so one that has been made can seem unstable, most of all where that element is among its competing phases. In our tests, the formation energies of CoSb, Co₂P, Zr₂Co, HfCo₂, FeGe, FeSi and Cr₃Si lay about 0.1 to 0.2 eV per atom above measured ones, but those of Pt's alloys with Cr or Fe (CrPt₃, FePt, FePt₃ and Fe₃Pt) lay about as far below.", "r²SCAN can give a metal moments that are too large, or that the real one lacks, and can choose the wrong order."], "structure": {"cell": {"a": 14.272, "b": 3.856, "c": 5.548, "beta": 102.75}, "sites": [["Co", "2a", 0, 0, 0], ["Co", "2a", 0.0016, 0, 0.4825], ["Pd", "2a", 0.1962, 0, 0.585], ["Pd", "2a", 0.406, 0, 0.2032], ["Pd", "2a", 0.5933, 0, 0.7754], ["Pd", "2a", 0.5952, 0, 0.2808], ["Pd", "2a", 0.8017, 0, 0.3938], ["Pd", "2a", 0.8015, 0, 0.8946], ["Au", "2a", 0.1981, 0, 0.0851], ["Au", "2a", 0.4021, 0, 0.7001]], "relaxed_in": "r²SCAN", "before_relaxation": {"source": "a calculated one from the Alexandria database", "space_group": "Cm", "cell": {"a": 14.271, "b": 3.859, "c": 5.621, "beta": 101.47}, "sites": [["Co", "2a", 0, 0, 0], ["Co", "2a", 0.0034, 0, 0.4598], ["Pd", "2a", 0.1968, 0, 0.5756], ["Pd", "2a", 0.4062, 0, 0.1826], ["Pd", "2a", 0.5955, 0, 0.7728], ["Pd", "2a", 0.5957, 0, 0.2777], ["Pd", "2a", 0.8041, 0, 0.3803], ["Pd", "2a", 0.804, 0, 0.88], ["Au", "2a", 0.1985, 0, 0.0763], ["Au", "2a", 0.4053, 0, 0.6815]]}}, "values": {"formation_energy_eV_per_atom": -0.019, "energy_above_hull_meV_per_atom": 41, "cohesive_energy_eV_per_atom": 4.11, "band_gap_eV": 0.0, "states_at_fermi_level_per_eV_per_atom": 0.58, "unenhanced_sommerfeld_coefficient_mJ_per_K2_per_mol_of_atoms": 1.36, "density_g_per_cm3": 12.83, "volume_Å3_per_atom": 14.89, "magnetic_order": "ferromagnetic", "kind_of_order_is_decided_in_this_method": true, "net_moment_μB_per_formula_unit": 2.77, "formation_energy_with_spin_orbit_eV_per_atom": -0.025, "band_gap_with_spin_orbit_eV": 0.0, "states_at_fermi_level_with_spin_orbit_per_eV_per_atom": 0.59, "dimensions_of_bonding": 3, "is_polar": true, "nearest_neighbours_Å": {"Pd–Pd": 2.64, "Co–Pd": 2.66, "Pd–Au": 2.67, "Co–Au": 2.72}, "neighbours": {"Co1": "7 Pd at 2.66 to 2.79 Å, 2 Co at 2.67 and 2.88 Å and 3 Au (2 at 2.72 and 1 at 2.76 Å) [cuboctahedron]", "Co2": "8 Pd at 2.66 to 2.79 Å, 2 Co at 2.67 and 2.88 Å and 2 Au at 2.82 Å [cuboctahedron]", "Pd1": "1 Co at 2.71 Å, 8 Pd at 2.75 to 2.80 Å and 3 Au (1 at 2.77, 1 at 2.78 and 1 at 2.87 Å) [cuboctahedron]", "Pd2": "5 Pd (1 at 2.64 and 4 at 2.78 Å), 4 Co (2 at 2.66 and 2 at 2.73 Å) and 3 Au (1 at 2.77, 1 at 2.78 and 1 at 2.89 Å) [cuboctahedron]", "Pd3": "3 Au (1 at 2.67 and 2 at 2.79 Å), 4 Co (2 at 2.67 and 2 at 2.79 Å) and 5 Pd at 2.75 to 2.90 Å [cuboctahedron]", "Pd4": "6 Pd at 2.64 to 2.87 Å, 4 Co (2 at 2.66 and 2 at 2.72 Å) and 2 Au at 2.78 Å [cuboctahedron]", "Pd5 and Pd6": "4 Au at 2.75 to 2.78 Å, 7 Pd at 2.77 to 2.90 Å and 1 Co at 2.76 to 2.79 Å [cuboctahedron]", "Au1": "1 Co at 2.76 Å and 11 Pd at 2.77 to 2.89 Å [cuboctahedron]", "Au2": "8 Pd at 2.67 to 2.87 Å and 4 Co (2 at 2.72 and 2 at 2.82 Å) [cuboctahedron]"}, "shortest_distances_of_other_pairs_Å": {"Au–Au": 3.86}, "lowest_mixture_of_other_formulas": [{"formula": "CoPd2", "space_group": "I4/mmm", "share_of_atoms": 0.6, "formation_energy_eV_per_atom": -0.025, "structure_is_from": "Alexandria"}, {"formula": "PdAu", "space_group": "I4_1/amd", "share_of_atoms": 0.4, "formation_energy_eV_per_atom": -0.111, "structure_is_from": "our own calculations"}], "energy_above_that_mixture_meV_per_atom": 41}, "run_times": {"relaxation_and_ground_state": ["The learned potential PET-OMat, first guess at the structure, which DFT may not use (10 atoms): 7 s on 4 vCPUs (Intel Xeon).", "r²SCAN single point, 2 runs (10 atoms): 44 s (336 k-points, light settings) and 2.3 min (72 k-points, spin-polarised) on 4 vCPUs (Intel Xeon).", "r²SCAN single point, 19 runs (spin-polarised): from 25 s (10 atoms, 336 k-points, light settings) to 9.4 min (20 atoms, 168 k-points, light settings) on 16 vCPUs, summing to 47 min.", "r²SCAN relaxation, 4 runs (spin-polarised): from 62 s (10 atoms, 280 k-points, 5 steps) to 6.2 min (20 atoms, 324 k-points, 5 steps) on 16 vCPUs, summing to 14 min.", "r²SCAN single point with band energies (10 atoms, 648 k-points, bands at 431 k-points, spin-polarised): 4.1 min on 16 vCPUs (Intel Xeon).", "r²SCAN single point with density of states (10 atoms, 144 k-points, 1,152-point k-mesh for the density of states, spin-polarised): 44 s on 16 vCPUs (AMD EPYC).", "r²SCAN+SOC single point with density of states (10 atoms, 144 k-points, 1,152-point k-mesh for the density of states): 5.0 min on 16 vCPUs (Intel Xeon).", "Together these used 19 vCPU-hours."]}}